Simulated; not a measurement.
{"formula": "RbK2NpBr6", "space_group": "P2_1/c", "property": "magnetic ground state among collinear orders", "method": {"name": "r²SCAN+U (U = 1 eV on Np)", "program": "dft", "known_error": "Our tests don't give its error for the magnetic order of a compound of Np or Pu, and it can choose the wrong order, or give one to a crystal that really has none."}, "notes": ["The moments are spins alone, and a site's is that within a sphere whose radius is about 0.4 of its atom's shortest bond.", "The values with spin–orbit coupling rest on a further run, with no atom moved and the spins started along c. All the others leave it out. A small change in an actinide's spin doesn't show that the coupling matters little.", "The moments on neptunium are the spins alone, without the orbital moment, which opposes the spin and is usually as large or larger. The real moments on neptunium, and their order, may be quite different, or they may vanish.", "This is the lowest state found from six collinear starts."], "caution": "Some of these results are doubtful; see the notes after them.", "values": {"magnetic_order": "ferromagnetic", "kind_of_order_is_decided_in_this_method": false, "net_moment_μB_per_formula_unit": 4.0, "magnetisation_T": 0.12, "site_moments_μB": {"Np": 3.77}, "with_spin_orbit": {"sizes_of_spin_moments_μB": {"Np": 3.65}, "net_spin_moment_μB_per_formula_unit": 3.88}, "without_it_on_the_same_k_points": {"sizes_of_spin_moments_μB": {"Np": 3.77}, "net_spin_moment_μB_per_formula_unit": 4.0}}, "structure": {"cell": {"a": 7.849, "b": 8.646, "c": 14.12, "beta": 125.98}, "sites": [["Rb", "2a", 0, 0, 0], ["K", "4e", 0.2761, 0.0855, 0.7411], ["Np", "2d", 0.5, 0, 0.5], ["Br", "4e", 0.119, 0.0752, 0.2701], ["Br", "4e", 0.2644, 0.6718, 0.0635], ["Br", "4e", 0.4317, 0.217, 0.0867]], "relaxed_in": "r²SCAN+U (U = 1 eV on Np)", "starting_structure": "a calculated one from the Alexandria database"}, "ground_state": {"method": "r²SCAN+U", "program": "dft", "energy_above_hull_meV_per_atom": 31}, "notes_on_the_results": {"notes": ["The magnetic order is undecided, since the lowest states are too close to rank with confidence. One of them has opposed spins and no net moment, and the values are for another. The spins lie 7.8 Å or more apart and hardly couple, so they would be paramagnetic at all but the lowest temperatures.", "The electrons with a U may settle in several states, and this is the lowest that a search found in this cell."]}}